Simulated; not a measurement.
{"formula": "LiCeTiO4", "space_group": "P4/nmm", "property": "a calculation that gave no result", "of": {"calculation": "magnetocrystalline anisotropy", "settings": {"functional": "r2SCAN", "self-consistent": false}}, "method": {"name": "magnetocrystalline anisotropy, for the crystal as relaxed in r²SCAN+U (U = 1 eV on Ce and 1.4 eV on Ti)", "program": "dft"}, "notes": ["The remaining notes are on the crystal's structure and ground state.", "In our tests on UO₂, CeO₂ and CeF₃, the gap in r²SCAN+U was about 1 to 3 eV too narrow (against the measured gaps in Chen and Kaltsoyannis, J. Phys. Chem. C 126, 11426, 2022; Lukens et al., Chemical Science, 2023; and Itoh et al., Journal of Luminescence, 2009).", "r²SCAN+U can choose the wrong magnetic order, or give one to a crystal that really has none."], "caution": "The crystal's structure or ground state is in some doubt; see the notes after the results.", "structure": {"origin_choice": 2, "cell": {"a": 3.729, "c": 12.239}, "sites": [["Li", "2a", 0.75, 0.25, 0], ["Ce", "2c", 0.25, 0.25, 0.3832], ["Ti", "2c", 0.25, 0.25, 0.7943], ["O", "2c", 0.25, 0.25, 0.5753], ["O", "2c", 0.25, 0.25, 0.9399], ["O", "4f", 0.75, 0.25, 0.2463]], "relaxed_in": "r²SCAN+U (U = 1 eV on Ce and 1.4 eV on Ti)", "starting_structure": "a calculated one, made by putting other elements into a structure from the Materials Project or the Crystallography Open Database and relaxing it with the learned potential PET-OMat"}, "ground_state": {"method": "r²SCAN+U", "program": "dft", "energy_above_hull_meV_per_atom": 30, "magnetic_order": "ferromagnetic", "kind_of_order_is_decided_in_this_method": false}, "notes_on_the_results": {"notes": ["The anisotropy is not settled, since r²SCAN loses the gap that the crystal has in its ground state; and since the spins' response to spin–orbit coupling could not be solved in second variation. The finest k-mesh has 300 points, with a smearing of 0.1 eV.", "The remaining notes are on the crystal's structure and ground state.", "The magnetic order is undecided, since the lowest states are too close to rank with confidence.", "An order of the f orbitals strains the crystal by up to 0.3%, which is averaged out in the structure that is given."]}, "run_times": {"this_calculation": ["r²SCAN single point with force-theorem magnetic anisotropy, stopped by an error (14 atoms, 147 k-points, spin-polarised): 37 s on 16 vCPUs (Intel Xeon).", "r²SCAN single point (14 atoms, 147 k-points, spin-polarised): 82 s on 4 vCPUs (Intel Xeon).", "r²SCAN single point (14 atoms, 300 k-points, spin-polarised): 42 s on 16 vCPUs (Intel Xeon).", "pymatgen, Ewald sums of magnetic dipoles: 1 s on 4 vCPUs (Intel Xeon).", "Together these used 27 vCPU-minutes."]}}